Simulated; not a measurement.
{"formula": "Ag2MnO2(PO4)", "space_group": "C2/m", "property": "plasma frequency and Fermi velocity", "method": {"name": "r²SCAN+U (U = 1.7 eV on Mn)", "program": "The DFT code and BoltzTraP2 26.3.1", "known_error": "In our tests on 28 metals, its plasma frequencies missed the measured ones by 13% in the median and were mostly too high, most of all in the magnets Fe and FeSn, at 1.7 and 2.6 times the measured."}, "notes": ["BoltzTraP2 interpolated the bands from 1814 irreducible k-points. The sums over the Fermi surface are at 300 K, without spin–orbit coupling. The plasma frequency is Drude's, unscreened. All electrons are taken to have one mean free path λ, which isn't calculated. Correlations that make electrons heavier are left out.", "These figures depend on the U, and this method can leave a real Mott insulator metallic.", "These are the figures of the magnetic order that is given, and can change much with that order.", "The remaining notes are on the crystal's structure and ground state.", "r²SCAN+U can choose the wrong magnetic order, or give one to a crystal that really has none."], "caution": "Some of these results are doubtful; see the notes after them.", "structure": {"cell": {"a": 12.725, "b": 6.348, "c": 5.935, "beta": 88.51}, "sites": [["Ag", "8j", 0.1362, 0.237, 0.0927], ["Mn", "4i", 0.1061, 0, 0.5624], ["P", "4i", 0.3517, 0, 0.3625], ["O", "4i", 0.0219, 0, 0.2969], ["O", "4i", 0.1784, 0, 0.8215], ["O", "4i", 0.2308, 0, 0.338], ["O", "4i", 0.4039, 0, 0.126], ["O", "8j", 0.1137, 0.3041, 0.507]], "relaxed_in": "r²SCAN+U (U = 1.7 eV on Mn)", "starting_structure": "a calculated one from the Open Quantum Materials Database"}, "values": {"plasma_frequency_eV": 0.63, "rms_fermi_velocity_1e5_m_per_s": 1.02, "resistivity_times_mean_free_path_1e-16_ohm_m2": 144, "lowest_plasma_frequency_eV": 0.27, "highest_plasma_frequency_eV": 0.83, "resistivity_times_mean_free_path_along_best_axis_1e-16_ohm_m2": 92.0, "resistivity_times_mean_free_path_along_worst_axis_1e-16_ohm_m2": 465, "spin_polarisation_of_current_percent": 100}, "ground_state": {"method": "r²SCAN+U", "program": "dft", "energy_above_hull_meV_per_atom": 90, "magnetic_order": "ferromagnetic", "kind_of_order_is_decided_in_this_method": false}, "notes_on_the_results": {"notes": ["The plasma frequency is 0.83 eV along b, 0.64 at 4° from the normal to the ab plane and 0.27 at 4° from a, with a root mean square of 0.63.", "The resistivity times λ is 92.0 × 10⁻¹⁶ Ω m² along b, 128 at 7° from the normal to the ab plane and 465 at 7° from a, with a harmonic mean of 144.", "The mean plasma frequency is 0.63 eV for the majority spin and 0.00 eV for the minority spin, which add in squares. In these sums the two spins have 0.17 and 0.00 states per eV and atom. With one relaxation time, the current's spin polarisation is 100%, in favour of the majority spin.", "In this method it has few carriers, whose number rests on a slight overlap of the bands, so these figures are only rough.", "The remaining notes are on the crystal's structure and ground state.", "Started from a learned potential's guess instead, DFT relaxes the crystal into another form, with space group C2/m and 12.13 Å³ per atom, which is 6 meV per atom lower, and which the energy above the hull doesn't count.", "The crystal comes out as a metal with its U, which suits insulators: a U favours moments, and an order of charges or orbitals that would open a gap can be missed."]}, "run_times": {"this_property": ["r²SCAN+U single point with band energies, 11 runs (20 atoms, 400 k-points, spin-polarised): from 53 s (bands at 95 k-points) to 2.1 min (bands at 320 k-points) on 16 vCPUs (AMD EPYC), summing to 17 min.", "BoltzTraP2, band interpolation and Boltzmann transport, 4 runs (20 atoms, 5 bands): from 2 s (95 irreducible k-points) to 11 s (1,814 irreducible k-points) on 4 vCPUs (Intel Xeon), summing to 18 s.", "Together these used 4.6 vCPU-hours."]}}